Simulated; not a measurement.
{"formula": "Cs5PdAuO2", "space_group": "P4/mmm", "property": "band gap", "method": {"name": "HSE06, without phonons or spin–orbit coupling, but for the values that name the coupling", "program": "dft", "known_error": "We have no test on such crystals, and in our tests on nine compounds of Pd, Pt or Ir without moments, none an oxide, fluoride or chloride, HSE06 missed the measured gap by 0.3 eV on average, either way."}, "notes": ["The change that spin–orbit coupling makes to the gap is from HSE06 made self-consistent with it."], "values": {"band_gap_eV": 0.66, "gap_type": "direct", "valence_top_at": "Z", "conduction_bottom_at": "Z", "least_direct_gap_eV": 0.66, "band_gap_with_spin_orbit_eV": 0.6, "least_direct_gap_with_spin_orbit_eV": 0.6}, "structure": {"cell": {"a": 5.774, "c": 9.63}, "sites": [["Cs", "1a", 0, 0, 0], ["Cs", "4i", 0, 0.5, 0.2844], ["Pd", "1b", 0, 0, 0.5], ["Au", "1c", 0.5, 0.5, 0], ["O", "2g", 0, 0, 0.2878]], "relaxed_in": "r²SCAN+rVV10", "starting_structure": "a calculated one from the Alexandria database"}, "ground_state": {"method": "r²SCAN+rVV10", "program": "dft", "energy_above_hull_meV_per_atom": 91, "band_gap_eV": 0.0, "band_gap_with_spin_orbit_eV": 0.0, "magnetic_order": "none"}, "notes_on_the_results": {"notes": ["The structure was relaxed as a metal's, since r²SCAN+rVV10 leaves it no gap."]}, "run_times": {"this_property": ["HSE06 single point with band energies, 6 runs (9 atoms): from 7 s (18 k-points, bands at 9 k-points) to 46 s (32 k-points, bands at 3 k-points) on 16 vCPUs, summing to 1.7 min.", "HSE06 single point, 3 runs (9 atoms): from 6 s (32 k-points) to 14 s (75 k-points) on 16 vCPUs, summing to 33 s.", "r²SCAN+SOC single point with band energies (9 atoms, 96 k-points, with a search for the band edges over many further k-points): 39 s on 16 vCPUs (Intel Xeon).", "HSE06+SOC single point with band energies, 2 runs (9 atoms, 32 k-points): 49 s (bands at 2 k-points) and 63 s (bands at 3 k-points) on 16 vCPUs (AMD EPYC).", "r²SCAN single point, 2 runs (9 atoms): 5 s (36 k-points) and 12 s (294 k-points) on 4 vCPUs (AMD EPYC).", "r²SCAN single point with band energies (9 atoms, 150 k-points, bands at 89 k-points): 4 s on 16 vCPUs (AMD EPYC).", "Together these used 78 vCPU-minutes."]}}